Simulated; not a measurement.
{"formula": "SrTa2S6", "space_group": "C2/m", "property": "spin–orbit splittings at the band edges", "method": {"name": "r²SCAN with spin–orbit coupling", "program": "dft", "known_error": "In our tests on 11 semiconductors with no atom heavier than tellurium, r²SCAN's split-off energies were typically 5% under the measured ones (in Carrier and Wei, arXiv:cond-mat/0403409), while its gaps are usually too narrow, and its spin splittings have had only one test against measurement (Sakano et al., arXiv:1205.3005)."}, "notes": ["The bands, and so the gap, were made self-consistent with spin–orbit coupling, with no atom moved.", "The crystal has an inversion, which with time reversal keeps every level twofold, so no band's spins are split.", "Coordinates of k are in the reciprocal axes of the conventional cell.", "The remaining notes are on the crystal's structure and ground state.", "The gap in r²SCAN+rVV10 is typically 20 to 30% too narrow, by our tests."], "structure": {"cell": {"a": 11.876, "b": 4.669, "c": 9.033, "beta": 114.69}, "sites": [["Sr", "2a", 0, 0, 0], ["Ta", "4i", 0.1775, 0, 0.6224], ["S", "4i", 0.0078, 0, 0.68], ["S", "4i", 0.3066, 0, 0.4485], ["S", "4i", 0.3261, 0, 0.8805]], "relaxed_in": "r²SCAN+rVV10", "starting_structure": "a calculated one from the Alexandria database"}, "values": {"r²SCAN_gap_without_the_coupling_eV": 1.47, "r²SCAN_gap_with_the_coupling_eV": 1.47, "valence_top_at": "Γ", "conduction_bottom_at": "zone-boundary point k = (1, 0, 0)", "valence_spin_splitting_meV": 0, "valence_spin_splitting_coefficient_α_eV_Å": 0, "conduction_spin_splitting_meV": 0, "conduction_spin_splitting_coefficient_α_eV_Å": 0}, "ground_state": {"method": "r²SCAN+rVV10", "program": "dft", "energy_above_hull_meV_per_atom": 101, "magnetic_order": "none"}, "notes_on_the_results": {"notes": ["Without the coupling, neither edge is a threefold level that lies clear of the other bands, so no split-off energy is given."]}, "run_times": {"this_property": ["r²SCAN single point, 2 runs (9 atoms): 6 s (50 k-points) and 12 s (192 k-points) on 4 vCPUs (AMD EPYC).", "r²SCAN single point with band energies, 3 runs (9 atoms, 50 k-points): from 8 s (bands at 11 k-points) to 15 s (bands at 89 k-points) on 4 vCPUs (AMD EPYC), summing to 33 s.", "r²SCAN+SOC single point with band energies (9 atoms, 50 k-points, with a search for the band edges over many further k-points): 10 s on 16 vCPUs (AMD EPYC).", "Together these used 6.1 vCPU-minutes."]}}